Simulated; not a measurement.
{"formula": "C10H4Cl8N2Zn", "space_group": "P4_2nm", "property": "electric field gradients and quadrupole couplings", "method": {"name": "r²SCAN+rVV10", "program": "dft", "known_error": "In our tests on 74 crystals, 83 quadrupole couplings of various elements lay typically 10% from the measured ones, and within 25% four times in five, though small ones can be far off."}, "notes": ["The gradients are for atoms at rest. Vzz is the tensor's principal value of largest size. A coupling is the size of eQVzz/h, for the isotope's tabulated quadrupole moment Q (Stone, IAEA, INDC(NDS)-0833, 2021). A site's number counts its element's sites in the structure's order.", "Our tests had no ²H, and no ¹⁴N in a molecule. Where water or a CH₃, NH₃ or NH₄ group turns, a measured coupling is an average, and can be far smaller.", "The remaining notes are on the crystal's structure and ground state.", "In a crystal of molecules, the gap in r²SCAN+rVV10 was typically 35 to 45% narrower than by G₀W₀ in our tests."], "caution": "Some of these results are doubtful; see the notes after them.", "values": {"sites": {"Zn": {"Vzz_1e21_V_per_m2": -3.44, "asymmetry": 0.62, "isotope": "67Zn", "quadrupole_coupling_size_MHz": 10.1, "highest_NQR_line_MHz": 2.86}, "C1": {"Vzz_1e21_V_per_m2": -2.7, "asymmetry": 0.37}, "C2": {"Vzz_1e21_V_per_m2": 2.55, "asymmetry": 1.0}, "C3": {"Vzz_1e21_V_per_m2": -2.73, "asymmetry": 0.77}, "N": {"Vzz_1e21_V_per_m2": -6.09, "asymmetry": 0.02, "isotope": "14N", "quadrupole_coupling_size_MHz": 3.01, "highest_NQR_line_MHz": 2.27}, "H": {"Vzz_1e21_V_per_m2": 2.74, "asymmetry": 0.09, "isotope": "2H", "quadrupole_coupling_size_MHz": 0.189, "highest_NQR_line_MHz": 0.146}, "Cl1": {"Vzz_1e21_V_per_m2": 37.2, "asymmetry": 0.23, "Vzz_axis": "towards a neighbouring C", "isotope": "35Cl", "quadrupole_coupling_size_MHz": 73.4, "highest_NQR_line_MHz": 37.0}, "Cl2": {"Vzz_1e21_V_per_m2": 12.1, "asymmetry": 0.08, "Vzz_axis": "towards a neighbouring Zn", "isotope": "35Cl", "quadrupole_coupling_size_MHz": 23.9, "highest_NQR_line_MHz": 12.0}, "Cl3": {"Vzz_1e21_V_per_m2": 37.4, "asymmetry": 0.16, "Vzz_axis": "towards a neighbouring C", "isotope": "35Cl", "quadrupole_coupling_size_MHz": 73.9, "highest_NQR_line_MHz": 37.1}}}, "structure": {"cell": {"a": 12.346, "c": 5.228}, "sites": [["Zn", "2a", 0, 0, 0.0014], ["C", "4c", 0.2004, 0.2004, 0.3691], ["C", "8d", 0.054, 0.1865, 0.6705], ["C", "8d", 0.1053, 0.2423, 0.4753], ["N", "4c", 0.0934, 0.0934, 0.7619], ["H", "8d", 0.0208, 0.7838, 0.7532], ["Cl", "4c", 0.2616, 0.2616, 0.1162], ["Cl", "4c", 0.3857, 0.3857, 0.6801], ["Cl", "8d", 0.0484, 0.3588, 0.3598]], "relaxed_in": "r²SCAN+rVV10", "starting_structure": "a measured one from the Crystallography Open Database"}, "ground_state": {"method": "r²SCAN+rVV10", "program": "dft", "energy_above_hull_meV_per_atom": 176, "magnetic_order": "none"}, "notes_on_the_results": {"notes": ["By Löwdin's projections, Cl1's p orbital along the axis of Vzz holds 1.23 electrons, and the two across it 1.91 each on average; Cl2's p orbital along the axis of Vzz holds 1.79 electrons, and the two across it 1.96 each on average; Cl3's p orbital along the axis of Vzz holds 1.24 electrons, and the two across it 1.93 each on average. These counts move charge from anions to cations, so they compare only between sites with like neighbours, and to about 0.03 electron. In our tests such counts followed large changes of a gradient, but not always those of about 10%.", "Where the asymmetry is near 1, Vzz's sign and axis say little."]}, "run_times": {"this_property": ["r²SCAN+rVV10 single point with electric field gradients (50 atoms, 63 k-points): 39 s on 16 vCPUs (Intel Xeon).", "r²SCAN+rVV10 single point (50 atoms, 63 k-points): 64 s on 16 vCPUs (Intel Xeon).", "Together these used 27 vCPU-minutes."]}}